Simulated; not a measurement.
{"formula": "FeNiRh4Al2", "space_group": "P4/mmm", "property": "band gap", "method": {"name": "HSE06, without phonons or spin–orbit coupling", "program": "dft", "known_error": "In our tests HSE06 closed several narrow gaps, of up to 0.3 eV, and an optical one of 0.75 eV. A zero can also be false where the real crystal has a lower symmetry."}, "notes": ["The remaining notes are on the crystal's structure and ground state.", "r²SCAN can give a metal moments that are too large, or that the real one lacks, and can choose the wrong order."], "structure": {"cell": {"a": 4.195, "c": 5.949}, "sites": [["Fe", "1a", 0, 0, 0], ["Ni", "1d", 0.5, 0.5, 0.5], ["Rh", "4i", 0, 0.5, 0.2489], ["Al", "1b", 0, 0, 0.5], ["Al", "1c", 0.5, 0.5, 0]], "relaxed_in": "r²SCAN", "starting_structure": "a calculated one from the Open Quantum Materials Database"}, "values": {"band_gap_eV": 0.0}, "ground_state": {"method": "r²SCAN", "program": "dft", "energy_above_hull_meV_per_atom": 0, "band_gap_eV": 0.0, "magnetic_order": "ferromagnetic"}, "notes_on_the_results": {"notes": ["Neither spin has a gap at the Fermi level in HSE06."]}, "run_times": {"this_property": ["HSE06 single point with band energies (8 atoms, 245 k-points, bands at 12 k-points, spin-polarised): 6.5 min on 16 vCPUs (AMD EPYC).", "HSE06 single point (8 atoms, 245 k-points, spin-polarised): 96 s on 16 vCPUs (AMD EPYC).", "Together these used 2.2 vCPU-hours."]}}